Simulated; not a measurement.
{"formula": "Sc3TiSn2C2", "space_group": "P3m1", "property": "optical response and colour of a metal", "method": {"name": "r²SCAN", "program": "dft", "known_error": "In our tests on 21 metals, its reflectance near 633 nm missed the measured one by 4 percentage points in the median, but by 19 to 28 in copper, TiN and AuAl₂, and in an earlier test by 38 in VN."}, "notes": ["The spectrum is that of independent particles, without local fields or spin–orbit coupling. The free electrons' damping isn't calculated, but taken as 0.1 eV. The transitions between bands are smeared by 0.1 eV, and their lifetimes, which would smooth peaks and dips, are left out.", "A reflectance is a flat surface's at normal incidence, and the colour is that of its mirror reflection in daylight. They and ε are means over polarisations. The film is free-standing and has that mean ε, and the sunlight is AM1.5G. The sphere is far smaller than the wavelength, and a value for a range is a mean over photon energy.", "The lowest plasmon is taken as the first energy at which ε₁ rises through zero with an ε₂ under 2, or under 5 if that zero is sharp. The strongest peak of energy loss can lie far higher. Over 8 eV ε₁ often grazes zero, so the plasmon can be many eV wide, and another zero could have counted. Its energy hasn't been tested against measurement.", "The remaining notes are on the crystal's structure and ground state.", "r²SCAN puts grey tin, the reference for Sn, about 0.1 eV per atom too far below white tin, the metal (against the real difference in Mehl et al., arXiv:2010.07168). So a metal's formation energy can be about 0.1 eV too high for each Sn atom, as our fit to measured intermetallics also finds, with a wide scatter. That changes its energy above the hull only where elemental Sn is a competing phase."], "structure": {"cell": {"a": 3.314, "c": 14.52}, "sites": [["Sc", "1a", 0, 0, 0], ["Sc", "1a", 0, 0, 0.3418], ["Sc", "1b", "1/3", "2/3", 0.5097], ["Ti", "1b", "1/3", "2/3", 0.8406], ["Sn", "1a", 0, 0, 0.6828], ["Sn", "1b", "1/3", "2/3", 0.1699], ["C", "1c", "2/3", "1/3", 0.4262], ["C", "1c", "2/3", "1/3", 0.9119]], "relaxed_in": "r²SCAN", "starting_structure": "a calculated one from the Open Quantum Materials Database"}, "values": {"unscreened_plasma_energy_of_free_electrons_eV": 4.12, "least_unscreened_plasma_energy_over_polarisations_eV": 1.12, "polarisation_of_plasmon_and_onset": "across c", "lowest_plasmon_eV": 14.47, "interband_onset_eV": null, "reflectance_percent": {"450 nm": 44, "550 nm": 50, "633 nm": 55, "650 nm": 55}, "permittivity_at_633_nm": {"ε1": -1.5, "ε2": 18}, "interband_ε2": {"0.5 eV": 44, "0.75 eV": 24, "1 eV": 21, "1.25 eV": 19, "1.5 eV": 22, "2 eV": 17, "3 eV": 12, "5 eV": 9.5}, "plasmonic_quality_−ε1/ε2_at_633_nm": 0.08, "colour_CIELAB": {"L*": 76, "a*": 1, "b*": 7, "C*": 7}, "sunlight_absorbed_by_an_opaque_piece_percent": 47, "daylight_through_a_10_nm_film_percent": 31, "width_of_hyperbolic_range_eV": 0.14, "absorption_of_a_small_sphere_in_water_um2_per_um3": {"400 to 700 nm": 16, "700 to 1350 nm": 4.7}, "mean_interband_ε2_from_800_to_2500_nm": 24}, "ground_state": {"method": "r²SCAN", "program": "dft", "energy_above_hull_meV_per_atom": 36, "magnetic_order": "none"}, "notes_on_the_results": {"notes": ["The free electrons' plasma energy is 4.12 eV (5.0 across c and 1.1 along c). The plasmon is given for light polarised across c, where the crystal conducts best. That polarisation's ε₁ first rises through zero at 1.28 eV, but with an ε₂ of 25 that is too damped to count as a plasmon. The lowest zero that is sharp, or has little loss, is the plasmon at 14.47 eV.", "Up to 8 eV, the mean ε₂ of the transitions between bands has local peaks of 45 at 0.5 eV and 23 at 1.6 eV. For light polarised across c, the ε₂ of the transitions between bands is already over 1 at 0.3 eV, the lowest energy that is looked at, so no onset is given. A clear window, in which it stays under 1 just above the plasmon, is looked for only where the plasmon lies under 5 eV.", "At 633 nm, by axis, ε is −7.4 + 21i across c and 10 + 13i along c. Depending on the polarisation, it reflects 62% across c and 41% along c, a contrast of 21 points.", "The absorption of a small sphere of it in water has no strong, clear peak between 0.5 and 5 eV, but rises to 57 μm² per μm³ by 5 eV. The sphere's plasmon needs ε₁ near −3.5 and a small ε₂.", "From 0.3 eV, the lowest energy that is looked at, to 0.44 eV the crystal is hyperbolic: ε₁ is negative for one polarisation and positive for another, and in both larger in size than ε₂. The loss matters least at 0.30 eV, where ε is −186 + 103i across c and 30 + 17i along c. Its upper end is set by the negative ε₁, and just beyond it ε is −64 + 67i across c."]}, "run_times": {"this_property": ["r²SCAN single point with independent-particle optics (8 atoms, 441 k-points, 104 bands, k·p interpolation between the k-points): 67 s on 4 vCPUs (AMD EPYC)."]}}